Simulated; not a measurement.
{"formula": "Ga4AsP3", "space_group": "P-43m", "property": "core-level binding energy in X-ray photoemission", "of": {"line": "Ga 2p3/2"}, "method": {"name": "HSE06 without the valence electrons' spin–orbit coupling, with a core electron taken out of one atom in a supercell of 32 atoms, and the valence electrons relaxed (ΔSCF)", "program": "dft", "known_error": "In our tests without moments, this calculation in HSE06 put 15 measured lines of elements past Ti too low by 0.4 to 2.8 eV, so only differences between one element's crystals should be set against measurements."}, "notes": ["The hole leaves the supercell charged. The DFT code adds 0.24 eV for its periodic images, with the electrons' permittivity of 9.8 that it gives in r²SCAN.", "Counted from the valence band's top, an energy tells as much of that top as of the atom's charge, and a spectrum that is counted from the Fermi level would lie higher.", "The energies are the calculation's own, with no measured line to set their scale. In the supercell, the DFT code's search for a lower state of the electrons was off. Satellites, vibrations and surfaces are left out.", "The remaining notes are on the crystal's structure and ground state.", "The gap in r²SCAN is typically 20 to 30% too narrow, by our tests."], "values": {"binding_energy_from_the_valence_band_top_eV": 1113.58, "counted_from": "the valence band's top"}, "structure": {"cell": {"a": 5.505}, "sites": [["Ga", "4e", 0.2542, 0.2542, 0.2542], ["As", "1a", 0, 0, 0], ["P", "3c", 0, 0.5, 0.5]], "relaxed_in": "r²SCAN", "starting_structure": "an ordered model of a disordered alloy, made by putting other elements into a structure from the Materials Project or the Crystallography Open Database and relaxing it with the learned potential PET-OMat"}, "ground_state": {"method": "r²SCAN", "program": "dft", "energy_above_hull_meV_per_atom": 6, "magnetic_order": "none"}, "notes_on_the_results": {"notes": ["The same calculation in plain r²SCAN gives 1119.23 eV. Part of that difference is the core's own, and alike in all of the element's crystals."]}, "run_times": {"this_property": ["HSE06 single point (8 atoms, 108 k-points): 14 s on 16 vCPUs (AMD EPYC).", "r²SCAN DFPT permittivity and Born charges with their ground state (8 atoms, 108 k-points, 500-point k-mesh for the density and further k-points of its own for the field's response): 48 s on 4 vCPUs (AMD EPYC).", "pydefect, image-charge correction: 3 s on 4 vCPUs (AMD EPYC).", "HSE06 ΔSCF core-level binding energy from a ground state and a spin-polarised core-hole run (32 atoms, 3×3×3 k-mesh): 12 min on 16 vCPUs (AMD EPYC).", "r²SCAN single point (8 atoms, 108 k-points): 7 s on 4 vCPUs (AMD EPYC).", "r²SCAN ΔSCF core-level binding energy from a ground state and a spin-polarised core-hole run (32 atoms, 3×3×3 k-mesh): 38 s on 16 vCPUs (AMD EPYC).", "Together these used 3.5 vCPU-hours."]}}